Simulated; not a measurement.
{"material": "amorphous SiO₂/largely crystalline HfO₂ with an oxide layer of 75% Pb and 25% Ce", "family": "dipole layers between amorphous silica and largely crystalline hafnia", "design": {"dopant": "Pb", "codopant": "Ce", "share": 25}, "added_cations_1e14_per_cm2": {"Ce": 1.81, "Pb": 5.44}, "method": "Learned potentials made this structure. NEP89 quenched the two films, and PET-MAD relaxed them, and then, with every mass set to 25 u, melted the middle of the stack at 5000 K, held it at 3200 K for 4.5 ps, cooled it to 1400 K in 9 ps and then to 100 K, and relaxed it. r²SCAN at 500 eV (PAW, Γ point, dipole correction) then relaxed it for up to 12 steps, towards 0.12 eV/Å. Atoms tagged 0 stayed where the potentials put them, and those tagged 2 moved as one body. The undoped stacks' and crystalline oxides' values were calculated beforehand in the DFT code, with the same PAW files. A threshold shift is the vacuum step of a blank, which is the same stack with a layer of HfO₂, less this stack's.", "check_against_measurements": "This method missed its check: for six elements, differences between mean shifts were 0.32 V off, where 0.25 was allowed and predicting no change gives 0.44. That supports a large change's direction, and not its size. The other quantities are unchecked. No measured shift was compared for Ce. No measured shift was compared for Pb.", "limits": "There is no silicon channel, gate metal or fixed charge, and the layer was put at the interface by hand. The potentials have no explicit long-range electrostatics. PET-MAD's energies favour large dipoles more than r²SCAN's do, so it probably exaggerates differences between layers. The slab's free faces can set its gap. The melt's height is fixed by an assumed volume for each oxide, which the added thickness mostly repeats.", "note": "This is one small glass. Its step scatters from glass to glass by 0.6 to 1.2 V, depending on the layer, so only the mean of many is a prediction. A state's shares are as the DFT code divides it among the atoms, and another division would give other shares.", "zero_of_the_shifts": "The blank only adds HfO₂ to HfO₂, which should shift nothing, yet its vacuum step lies 0.26 ± 0.05 V from that of the stack with no layer, for an unknown cause. So the zero of these shifts is unsure by about that much, and those from the blank were mostly more negative than the measured ones.", "threshold_shift_of_all_cells_V": {"mean": -0.707, "standard_error": 0.065, "cells": 122, "mean_from_the_stack_with_no_layer": -0.448}, "r2SCAN": {"vacuum_step_hafnia_less_silica_eV": 0.297, "slab_gap_eV": 1.672, "highest_filled_state_shares": {"O": 0.95, "Si": 0.0, "Hf": 0.05, "Pb": 0.0, "Ce": 0.0}, "lowest_empty_state_shares": {"O": 0.05, "Si": 0.0, "Hf": 0.0, "Pb": 0.01, "Ce": 0.94}, "threshold_shift_V": -1.442, "largest_force_left_eV_per_angstrom": 0.054, "dopants": {"Ce": {"effective_coordination_number": 6.26, "oxygen_bond_angstrom": 2.293, "share_of_its_oxygens_on_Si": 0.25, "share_of_its_oxygens_on_Hf": 0.67}, "Pb": {"effective_coordination_number": 3.21, "oxygen_bond_angstrom": 2.289, "share_of_its_oxygens_on_Si": 0.62, "share_of_its_oxygens_on_Hf": 0.31}}, "Si_O_Si_bridges": 43, "oxygens_on_one_Si": 10, "O_O_bonds": 0}, "structure_from_the_learned_potentials": {"cell_angstrom": [10.5, 10.5, 30.0], "elements": "O O O O O O O O O Si O O Si Si O Si Si Si O O O O O O O Si O O O O O Si O O O O O O O O O O Si Si Si O Si O O O Si O O O Si Si O O Si Si Si O Si O Si Si O O Si O Si Si O Hf O O Hf Hf Hf O O Hf Hf O O O O Hf O O O O Hf Hf Hf Hf Hf O O O O Hf Hf O O O Hf O Hf O O O Hf Hf O O Hf O O Hf O Hf O O O Hf Hf O O O O O O Hf O O O O O O O O O O O Pb Pb O O Ce Pb O Pb O O Pb O O O O Pb Ce", "tags": "011011101101010001010010001001110010000111001101111111010001000001001111211122121221111211221111112221122222122211212222221212211111221222121111111111111111111111", "positions_angstrom": [[2.528, 2.356, 7.97], [5.351, 8.257, 18.758], [9.673, 0.962, 10.456], [9.384, 2.866, 5.697], [3.113, 3.238, 12.287], [0.427, 3.883, 12.03], [8.358, 4.924, 12.386], [5.701, 1.542, 8.355], [4.848, 2.026, 10.806], [2.347, 8.623, 9.7], [9.777, 0.232, 5.966], [2.449, 8.114, 11.235], [1.121, 2.605, 8.744], [7.552, 3.664, 13.101], [4.651, 5.591, 5.427], [5.046, 5.304, 8.581], [5.757, 1.38, 6.742], [10.152, 10.008, 9.84], [10.267, 6.33, 7.782], [7.734, 10.498, 11.827], [6.161, 8.542, 8.084], [0.676, 4.146, 8.587], [7.646, 3.735, 14.665], [8.3, 8.687, 6.415], [2.06, 7.514, 8.568], [2.782, 2.344, 6.351], [4.92, 1.463, 13.318], [6.246, 7.569, 5.641], [6.214, 5.723, 7.549], [9.641, 8.929, 10.95], [1.267, 9.858, 9.657], [9.852, 5.1, 11.677], [2.756, 3.814, 5.663], [6.211, 10.37, 6.268], [7.386, 2.179, 10.126], [10.495, 1.789, 7.902], [9.468, 9.701, 8.421], [2.093, 6.323, 6.258], [4.251, 1.66, 6.129], [3.846, 9.144, 9.275], [1.516, 2.302, 10.288], [10.492, 6.456, 12.188], [6.706, 8.83, 6.587], [8.045, 3.649, 6.283], [3.141, 9.987, 15.355], [5.944, 3.747, 12.548], [3.29, 5.213, 6.246], [9.881, 10.061, 13.332], [8.345, 2.36, 12.494], [4.855, 6.635, 9.5], [4.693, 2.689, 12.312], [5.605, 4.055, 9.435], [5.83, 8.6, 10.847], [4.226, 9.411, 14.236], [1.117, 7.121, 7.296], [8.287, 1.4, 11.2], [1.428, 1.684, 5.702], [7.371, 4.934, 5.455], [9.78, 4.975, 8.548], [1.572, 2.723, 11.854], [6.162, 5.963, 5.944], [6.855, 2.518, 6.306], [9.676, 9.382, 6.85], [8.59, 4.231, 7.723], [10.389, 1.69, 6.27], [5.225, 8.252, 9.384], [3.717, 4.89, 7.776], [0.492, 8.458, 6.605], [8.835, 9.344, 12.307], [9.394, 5.171, 10.105], [5.876, 2.472, 9.635], [0.582, 0.496, 13.967], [3.492, 9.071, 24.573], [3.47, 4.292, 19.146], [6.924, 2.74, 20.7], [5.217, 5.478, 18.938], [1.743, 2.67, 24.143], [1.743, 7.92, 24.14], [10.469, 4.246, 19.31], [6.994, 6.63, 24.509], [3.506, 2.841, 20.627], [3.492, 5.256, 23.042], [5.243, 7.919, 24.141], [1.64, 3.08, 18.986], [8.739, 3.028, 19.014], [1.59, 8.607, 18.863], [7.023, 5.508, 20.87], [10.496, 0.006, 23.042], [2.468, 0.743, 18.668], [1.692, 5.586, 18.982], [10.49, 3.821, 24.566], [5.242, 9.386, 22.753], [1.842, 1.621, 20.445], [5.174, 1.6, 20.399], [5.2, 6.903, 20.379], [10.331, 9.563, 19.076], [6.919, 4.206, 19.245], [0.082, 0.602, 17.635], [10.494, 6.632, 24.509], [3.494, 1.381, 24.515], [1.743, 4.135, 22.751], [6.909, 9.474, 19.313], [3.553, 9.462, 18.812], [8.745, 9.39, 22.749], [1.745, 1.408, 22.561], [8.746, 6.661, 22.555], [8.743, 2.668, 24.136], [10.494, 9.073, 24.567], [8.7, 1.667, 20.504], [6.99, 3.819, 24.562], [5.24, 1.407, 22.555], [6.994, 1.38, 24.506], [8.725, 6.917, 20.4], [1.709, 7.025, 20.385], [5.243, 6.658, 22.558], [10.414, 8.035, 20.619], [5.241, 2.669, 24.136], [8.742, 4.138, 22.748], [8.748, 1.41, 22.553], [10.492, 5.255, 23.041], [1.745, 6.657, 22.558], [6.993, 0.003, 23.04], [0.028, 0.244, 20.721], [3.493, 3.822, 24.569], [3.485, 8.056, 20.408], [6.992, 5.255, 23.041], [3.493, 0.004, 23.046], [10.417, 5.524, 20.913], [10.489, 2.762, 20.754], [8.007, 8.179, 13.013], [3.495, 5.562, 20.888], [3.483, 0.255, 20.916], [1.746, 9.384, 22.749], [8.744, 7.922, 24.137], [6.977, 8.022, 20.722], [3.493, 6.63, 24.513], [10.493, 1.38, 24.513], [5.24, 4.136, 22.746], [3.31, 9.224, 16.748], [6.993, 9.071, 24.566], [6.961, 0.218, 20.948], [5.283, 0.246, 18.906], [8.771, 5.567, 18.848], [8.408, 0.443, 18.874], [1.692, 9.838, 14.446], [3.922, 10.153, 12.048], [8.77, 5.288, 16.362], [8.665, 8.403, 18.794], [10.29, 3.66, 17.094], [8.856, 1.852, 16.965], [6.433, 10.448, 14.402], [3.222, 3.708, 17.126], [5.406, 2.961, 16.305], [0.095, 1.482, 15.111], [1.289, 1.372, 12.729], [1.727, 7.24, 13.108], [3.225, 1.086, 15.624], [7.066, 1.024, 16.216], [7.25, 3.958, 17.209], [5.254, 2.978, 18.785], [6.457, 6.915, 12.205], [1.784, 2.125, 16.952]]}, "structure_after_r2SCAN": {"cell_angstrom": [10.5, 10.5, 30.0], "elements": "O O O O O O O O O Si O O Si Si O Si Si Si O O O O O O O Si O O O O O Si O O O O O O O O O O Si Si Si O Si O O O Si O O O Si Si O O Si Si Si O Si O Si Si O O Si O Si Si O Hf O O Hf Hf Hf O O Hf Hf O O O O Hf O O O O Hf Hf Hf Hf Hf O O O O Hf Hf O O O Hf O Hf O O O Hf Hf O O Hf O O Hf O Hf O O O Hf Hf O O O O O O Hf O O O O O O O O O O O Pb Pb O O Ce Pb O Pb O O Pb O O O O Pb Ce", "tags": "011011101101010001010010001001110010000111001101111111010001000001001111211122121221111211221111112221122222122211212222221212211111221222121111111111111111111111", "positions_angstrom": [[2.528, 2.356, 7.97], [4.334, 8.532, 18.734], [9.669, 0.946, 10.429], [9.384, 2.866, 5.697], [3.081, 3.346, 12.184], [0.39, 3.937, 11.988], [8.303, 4.867, 12.432], [5.701, 1.542, 8.355], [4.846, 1.999, 10.804], [2.366, 8.555, 9.772], [9.777, 0.232, 5.966], [2.377, 7.957, 11.271], [1.121, 2.605, 8.744], [7.52, 3.572, 13.116], [4.651, 5.591, 5.427], [5.046, 5.304, 8.581], [5.757, 1.38, 6.742], [10.146, 9.972, 9.856], [10.267, 6.33, 7.782], [7.616, 10.496, 11.677], [6.161, 8.542, 8.084], [0.676, 4.146, 8.587], [7.56, 3.543, 14.687], [8.3, 8.687, 6.415], [2.06, 7.514, 8.568], [2.782, 2.344, 6.351], [4.619, 1.515, 13.336], [6.246, 7.569, 5.641], [6.214, 5.723, 7.549], [9.563, 8.9, 10.924], [1.268, 9.795, 9.732], [9.756, 5.105, 11.677], [2.756, 3.814, 5.663], [6.211, 10.37, 6.268], [7.4, 2.233, 10.084], [10.495, 1.789, 7.902], [9.468, 9.701, 8.421], [2.093, 6.323, 6.258], [4.251, 1.66, 6.129], [3.882, 9.09, 9.433], [1.507, 2.307, 10.271], [10.36, 6.471, 12.197], [6.706, 8.83, 6.587], [8.045, 3.649, 6.283], [2.695, 10.227, 15.528], [5.927, 3.678, 12.543], [3.29, 5.213, 6.246], [9.732, 10.196, 13.176], [8.342, 2.318, 12.455], [4.81, 6.617, 9.482], [4.63, 2.708, 12.267], [5.58, 4.047, 9.43], [6.09, 8.424, 10.776], [3.945, 9.684, 14.576], [1.117, 7.121, 7.296], [8.261, 1.384, 11.142], [1.428, 1.684, 5.702], [7.371, 4.934, 5.455], [9.78, 4.975, 8.548], [1.547, 2.82, 11.8], [6.162, 5.963, 5.944], [6.855, 2.518, 6.306], [9.676, 9.382, 6.85], [8.59, 4.231, 7.723], [10.389, 1.69, 6.27], [5.278, 8.209, 9.421], [3.717, 4.89, 7.776], [0.492, 8.458, 6.605], [8.692, 9.37, 12.229], [9.34, 5.167, 10.093], [5.868, 2.47, 9.64], [0.355, 0.659, 13.84], [2.458, 9.342, 24.453], [2.448, 4.58, 19.03], [5.9, 3.058, 20.546], [4.195, 5.758, 18.803], [0.709, 2.942, 24.023], [0.71, 8.191, 24.02], [9.483, 4.53, 19.195], [5.961, 6.902, 24.389], [2.518, 3.109, 20.487], [2.458, 5.527, 22.922], [4.21, 8.19, 24.021], [0.652, 3.354, 18.888], [7.728, 3.332, 18.896], [0.574, 8.85, 18.774], [6.0, 5.794, 20.713], [9.463, 0.277, 22.922], [1.297, 0.938, 18.594], [0.684, 5.865, 18.844], [9.457, 4.092, 24.446], [4.208, 9.657, 22.633], [0.809, 1.913, 20.354], [4.182, 1.894, 20.288], [4.198, 7.161, 20.287], [9.333, 9.863, 18.942], [5.902, 4.509, 19.079], [-1.016, 0.874, 17.382], [9.46, 6.903, 24.389], [2.461, 1.652, 24.395], [0.71, 4.406, 22.631], [5.903, 9.763, 19.218], [2.541, 9.728, 18.882], [7.712, 9.661, 22.629], [0.712, 1.68, 22.441], [7.713, 6.932, 22.435], [7.709, 2.94, 24.016], [9.46, 9.344, 24.447], [7.676, 1.962, 20.399], [5.957, 4.091, 24.442], [4.206, 1.678, 22.435], [5.961, 1.651, 24.386], [7.71, 7.214, 20.282], [0.664, 7.293, 20.278], [4.209, 6.929, 22.437], [9.376, 8.347, 20.5], [4.208, 2.941, 24.016], [7.709, 4.409, 22.628], [7.715, 1.681, 22.433], [9.459, 5.526, 22.921], [0.712, 6.928, 22.437], [5.96, 0.274, 22.92], [-0.994, 0.54, 20.582], [2.46, 4.093, 24.448], [2.454, 8.306, 20.386], [5.958, 5.526, 22.92], [2.46, 0.276, 22.926], [9.41, 5.826, 20.779], [9.469, 3.059, 20.638], [7.974, 8.199, 13.021], [2.468, 5.817, 20.751], [2.458, 0.522, 20.779], [0.712, 9.655, 22.629], [7.711, 8.193, 24.017], [5.986, 8.319, 20.628], [2.459, 6.901, 24.392], [9.46, 1.652, 24.392], [4.207, 4.407, 22.626], [2.472, 9.379, 16.83], [5.96, 9.342, 24.446], [5.941, 0.524, 20.828], [4.254, 0.527, 18.816], [7.778, 5.863, 18.7], [7.403, 0.747, 18.779], [1.481, 10.024, 14.321], [3.313, 10.322, 12.43], [7.912, 5.56, 16.283], [7.655, 8.704, 18.658], [9.367, 3.958, 17.02], [7.803, 2.235, 16.903], [6.074, 10.522, 14.492], [2.211, 3.976, 16.976], [4.29, 3.153, 16.215], [-0.176, 1.696, 14.889], [1.265, 1.464, 12.672], [1.562, 7.209, 13.163], [2.652, 1.318, 15.801], [6.031, 1.235, 16.226], [6.298, 4.25, 17.017], [4.258, 3.244, 18.602], [6.39, 6.941, 12.318], [0.829, 2.32, 16.879]]}, "run_times": ["melt and quench of 2 cells with the learned potential PET-MAD, 64 runs (162 atoms): 2,190 to 7,304 s each on 4 vCPUs (AMD EPYC, Intel Xeon).", "r²SCAN relaxation, 128 runs (162 atoms): 320 to 14,587 s each on 16 vCPUs (AMD EPYC, Intel Xeon).", "HSE06 single point, 3 runs (162 atoms): 591 to 923 s each on 16 vCPUs (AMD EPYC)."]}